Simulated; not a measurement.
{"formula": "Dy(OH)3", "space_group": "P6_3/m", "property": "lattice thermal conductivity", "of": {"temperature_K": 300}, "method": {"name": "the phonons' Boltzmann equation with three-phonon, four-phonon and isotope scattering, and wave-like tunnelling between branches, on forces from r²SCAN", "program": "Our DFT code, phono3py 4.13 and FourPhonon 1.3, with our own scripts for the force constants", "known_error": "In our tests near 300 K, some in PBEsol, crystals that were too anharmonic for this method or had imaginary modes came out at 0.3 to 4 times the measured value."}, "notes": ["Wavevectors q are in the reciprocal axes of the conventional cell.", "Our tests of these vibrations against measurement had no crystal with a partly filled 4f shell in the core.", "The remaining notes are on the crystal's structure and ground state.", "Dy is calculated as trivalent, with its 4f electrons held in the core, so their moment and levels are left out. Its PAW file is pslibrary's, regenerated with an added f projector that was set by agreement with VASP.", "The gap in r²SCAN is usually too narrow, but the 4f levels that are left out, above all Pr's and Tb's, can really lie inside a wide gap, and make the real one narrower still."], "caution": "Some of these results are doubtful; see the notes after them.", "values": {"conductivity_W_per_m_K": null}, "structure": {"cell": {"a": 6.253, "c": 3.527}, "sites": [["Dy", "2c", "1/3", "2/3", 0.25], ["O", "6h", 0.3955, 0.0837, 0.25], ["H", "6h", 0.2762, 0.1381, 0.25]], "relaxed_in": "r²SCAN", "starting_structure": "a measured one from the Crystallography Open Database"}, "ground_state": {"method": "r²SCAN", "program": "our DFT code", "energy_above_hull_meV_per_atom": 0, "magnetic_order_without_4f_moments": "none"}, "notes_on_the_results": {"notes": ["The conductivity isn't settled, since the calculation gives its phonons a mean width of 74.6% of their frequencies, counting none as over 100%, which is too wide for the method, whose limit is 8%. That width may be the method's error, since the crystal has stiff bonds, with phonons up to 3800 cm⁻¹, and where such bonds swing, as in a molecular ion, this method can overstate four-phonon scattering. Without four-phonon scattering, whose calculated rates are unsure once they are so high, the mean width would be 5.9%. The fitted force constants give no imaginary phonon.", "The solution itself came to 1.26 W/(m K), as a mean over directions. That and the figures below may be far off, and count as no values. In our tests, crystals that were too anharmonic mostly came out at 0.4 to 0.9 times their measured conductivities, but CuI at 4 times. The force constants were fitted to the forces in 86 randomly displaced supercells, with Born charges found by perturbation theory in our DFT code with r²SCAN.", "By direction, the solution came to 1.50 W/(m K) in the plane of a and b, and 0.77 along c.", "The heat capacity is 3.04 MJ/(m³ K). In displacements as large as classical thermal motion's, the cubic forces are 18% of the harmonic ones. The strongest bonds set that figure, which says little of a loosely held atom. Over all the modes, most of which carry little heat, the phonons' widths are on average 74.6% of their frequencies, and would be 5.9% without four-phonon scattering. Four-phonon collisions make 74% of the scattering of those that carry the heat.", "Half of the heat is carried by phonons below 63 cm⁻¹, and nine tenths below 179, in a spectrum that reaches 3800 and whose widest gap runs from 830 to 3785. Half is carried by free paths of over 1.8 nm, in modes that hold 0.48% of the heat capacity. Half is carried by phonons that are faster than 3.1 km/s, and half by those that live longer than 0.91 ps. These medians follow whichever modes still carry the heat, so more scattering can raise them.", "By frequency, in steps of 50 cm⁻¹ from zero, the shares of the heat are 34, 38, 14, 4, 2, 3 and 2%, with 3% above 350. By branch, counted from the lowest at each wavevector, the first 6 carry 7, 14, 52, 5, 9 and 3%, and the other 36 together 10%.", "These are the 8 modes with the largest shares of the heat on this mesh of 539 wavevectors, each with its number of equivalent wavevectors, its frequency, speed and lifetime, and their joint share: branch 3 at q = (1/7, 0, 0), ×6, 39 cm⁻¹, 4.2 km/s, 4.5 ps, 20.7%; branch 3 at q = (1/7, 1/7, 0), ×6, 63 cm⁻¹, 3.2 km/s, 4.1 ps, 8.3%; branch 3 at q = (2/7, 0, 0), ×6, 72 cm⁻¹, 3.3 km/s, 3.3 ps, 6.3%; branch 1 at q = (1/7, 0, 0), ×6, 21 cm⁻¹, 2.3 km/s, 2.6 ps, 3.3%; branch 3 at q = (0, 0, 1/11), ×2, 48 cm⁻¹, 5.5 km/s, 1.1 ps, 3.0%; branch 2 at q = (1/7, 1/7, 1/11), ×12, 45 cm⁻¹, 2.5 km/s, 1.2 ps, 2.7%; branch 3 at q = (1/7, 0, 1/11), ×12, 58 cm⁻¹, 4.5 km/s, 0.26 ps, 2.4%; branch 5 at q = (1/7, 0, 3/11), ×12, 133 cm⁻¹, 3.7 km/s, 0.40 ps, 1.7%. The modes nearest Γ also stand for the longer waves that the mesh misses, so their shares, and those of the lowest frequencies, depend on the mesh. The four-phonon rates are sampled at random, so the lifetime and share of a mode that is scattered mostly that way can be far off.", "It would be 200% higher without four-phonon scattering, the same with one isotope of each element, and the same by relaxation times, which treat every collision as resisting the flow. The rise without four-phonon scattering is more than those collisions' share suggests, partly since it rests on modes with little other scattering, which are sampled coarsely. Tunnelling between modes gives 79% of it, or 0.99 W/(m K), which is left out of the shares of the heat above. Our own correction for the longest sound waves, which phono3py's mesh samples poorly, gives 3% of the conductivity. In grains of 100 nm, whose walls scatter every phonon, it is 1.24 W/(m K), or 98% as much. Of the heat in those grains, tunnelling aside, half is carried below 72 cm⁻¹ and nine tenths below 216, and the lowest three branches carry 70%. With the bulk crystal's tunnelling, the conductivity within such a grain is 1.48 W/(m K) along a, 1.48 along b and 0.77 along c. Tunnelling isn't calculated again for the mean values without four-phonon scattering, with one isotope of each element and in grains, but is held at 0.99 W/(m K).", "By the fitted force constants, the lowest optical mode at Γ is 116 cm⁻¹, moving the atoms mostly along c, with 97% of its kinetic energy on Dy; and the lowest mode of the waves that double the cell, at M, is 49 cm⁻¹, moving the atoms mostly perpendicular to c, with 77% of its kinetic energy on Dy and 22% on O.", "At 300 K its phonons are strongly damped. Heat then also shifts their frequencies, which is left out, and can change the value by a third or more. The widths and the four-phonon share may be too high, and the conductivity too low, since the crystal has stiff bonds, with phonons up to 3800 cm⁻¹, and where such bonds swing, as in a molecular ion, this method can overstate four-phonon scattering. The 4f levels of Dy, which scatter phonons and hold heat in a real crystal, are left out. Hydrogen's zero-point motion is large, and its effect on the force constants is left out. In our test, r²SCAN gave LiH 1.5 times its measured conductivity, and NaH 3 times a pressed pellet's.", "A separate calculation of its harmonic spectrum, by frozen waves, found no imaginary mode at its own wavevectors.", "The remaining notes are on the crystal's structure and ground state.", "Learned potentials relaxed some other structures of this formula and put them higher, and DFT didn't calculate them, so one may still be lower."]}, "run_times": {"this_property": ["Drawing of randomly displaced supercells: 2 s on 4 vCPUs (AMD EPYC).", "Our DFT code, r²SCAN single point, 52 runs: from 9 s (42 atoms, 2×2×2 k-mesh) to 25 s (56 atoms, 2×2×2 k-mesh) on 4 vCPUs (AMD EPYC), summing to 12 min.", "Our DFT code, r²SCAN single point, 38 runs (70 atoms): from 7 s (2×2×2 k-mesh) to 19 s (9 k-points) on 16 vCPUs (AMD EPYC), summing to 6.3 min.", "Our DFT code, r²SCAN DFPT permittivity and Born charges with their ground state (14 atoms, 112 k-points): 32 s on 16 vCPUs (AMD EPYC).", "phono3py and FourPhonon, phonon Boltzmann transport with three-phonon scattering and randomly sampled four-phonon processes, after a fit of force constants to given forces (14 atoms, 539 three-phonon q-points): 3.0 min on 16 vCPUs (AMD EPYC).", "Together these used 3.4 vCPU-hours."]}}